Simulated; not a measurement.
{"formula": "PdPtTe3", "space_group": "R-3", "property": "optical response and colour of a metal", "method": {"name": "r²SCAN+rVV10", "program": "dft", "known_error": "In our tests on 21 metals, its reflectance near 633 nm missed the measured one by 4 percentage points in the median, but by 19 to 28 in copper, TiN and AuAl₂, and in an earlier test by 38 in VN."}, "notes": ["The spectrum is that of independent particles, without local fields or spin–orbit coupling. The free electrons' damping isn't calculated, but taken as 0.1 eV. The transitions between bands are smeared by 0.1 eV, and their lifetimes, which would smooth peaks and dips, are left out.", "A reflectance is a flat surface's at normal incidence, and the colour is that of its mirror reflection in daylight. They and ε are means over polarisations. The film is free-standing and has that mean ε, and the sunlight is AM1.5G. The sphere is far smaller than the wavelength, and a value for a range is a mean over photon energy. The dip is the lowest clear local minimum from 390 to 750 nm, and its place is only rough.", "The lowest plasmon is taken as the first energy at which ε₁ rises through zero with an ε₂ under 2, or under 5 if that zero is sharp. The strongest peak of energy loss can lie far higher. Over 8 eV ε₁ often grazes zero, so the plasmon can be many eV wide, and another zero could have counted. Its energy hasn't been tested against measurement."], "structure": {"cell": {"a": 6.915, "c": 17.88}, "sites": [["Pd", "6c", 0, 0, 0.1481], ["Pt", "6c", 0, 0, 0.3471], ["Te", "18f", 0.0056, 0.3056, 0.2499]], "relaxed_in": "r²SCAN+rVV10", "starting_structure": "a calculated one from the Alexandria database"}, "values": {"unscreened_plasma_energy_of_free_electrons_eV": 3.59, "least_unscreened_plasma_energy_over_polarisations_eV": 3.44, "polarisation_of_plasmon_and_onset": "none, as they are those of the mean ε", "lowest_plasmon_eV": 17.87, "interband_onset_eV": null, "reflectance_percent": {"450 nm": 57, "550 nm": 56, "633 nm": 53, "650 nm": 54}, "permittivity_at_633_nm": {"ε1": -1.6, "ε2": 18}, "dip_in_reflectance": {"wavelength_nm": 600, "reflectance_percent": 53}, "interband_ε2": {"0.5 eV": 92, "0.75 eV": 51, "1 eV": 31, "1.25 eV": 24, "1.5 eV": 18, "2 eV": 17, "3 eV": 10, "5 eV": 5.6}, "plasmonic_quality_−ε1/ε2_at_633_nm": 0.09, "colour_CIELAB": {"L*": 79, "a*": -3, "b*": -2, "C*": 3}, "sunlight_absorbed_by_an_opaque_piece_percent": 39, "daylight_through_a_10_nm_film_percent": 24, "width_of_hyperbolic_range_eV": 0.0, "absorption_of_a_small_sphere_in_water_um2_per_um3": {"400 to 700 nm": 18, "700 to 1350 nm": 6.2}, "mean_interband_ε2_from_800_to_2500_nm": 38}, "ground_state": {"method": "r²SCAN+rVV10", "program": "dft", "energy_above_hull_meV_per_atom": 98, "magnetic_order": "none"}, "notes_on_the_results": {"notes": ["The free electrons' plasma energy is 3.59 eV (3.7 across c and 3.4 along c). The mean ε₁ first rises through zero at 4.62 eV, but with an ε₂ of 5.1 that is too damped to count as a plasmon. The lowest zero that is sharp, or has little loss, is the plasmon at 17.87 eV.", "Up to 8 eV, the mean ε₂ of the transitions between bands has a local peak of 6.2 at 6.4 eV. It is already over 1 at 0.3 eV, the lowest energy that is looked at, so no onset is given. A clear window, in which it stays under 1 just above the plasmon, is looked for only where the plasmon lies under 5 eV.", "At 633 nm, by axis, ε is 0.34 + 17i across c and −5.4 + 19i along c. Depending on the polarisation, it reflects 51% across c and 59% along c, a contrast of 8 points.", "Between 0.5 and 5 eV, a small sphere of it in water absorbs with its most prominent peak at 4.40 eV, where its cross-section for each volume is 76 μm² per μm³ and ε is −1.8 + 4.8i for the polarisation that absorbs most. The sphere's plasmon needs ε₁ near −3.5 and a small ε₂.", "From 5.26 eV to 6.44 eV, ε₁ is negative for one polarisation and positive for another, and that is the widest of several such stretches. But to count as hyperbolic it has to be larger in size than ε₂ in both, and no such range is 0.05 eV wide. Within that stretch it comes nearest at 5.63 eV, where ε is 1.1 + 6.2i across c and −1.1 + 6.1i along c."]}, "run_times": {"this_property": ["r²SCAN+rVV10 single point with independent-particle optics (10 atoms, 320 k-points, 174 bands, k·p interpolation between the k-points): 1.9 min on 16 vCPUs (Intel Xeon)."]}}